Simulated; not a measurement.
{"formula": "CuFeSe2", "space_group": "P-42m", "property": "cell", "units": {"volume": "Å³ per atom"}, "notes": ["A calculated cell leaves out zero-point and thermal expansion, unless its method names them.", "X-rays barely tell Cu from Fe. Here Fe is on two sites in equal numbers, as Mössbauer spectra show. The structure was published in P-42c, but lies within 0.1 Å of one in P-42m with half the cell.", "The ground states with a U are in PBE+U (U = 3.5 eV on Fe).", "Each ground state has the lowest of a few collinear magnetic orders, which needn't be the real crystal's.", "A method without structure_from relaxed the crystal itself. Its time sums all of its runs on this crystal, with any search of magnetic orders. A method with structure_from starts from that ground state, whose runs its time leaves out, and so does one with relaxed_again_from, which then relaxes the crystal by its own method. Runs on elements and free atoms, which many crystals share, are mostly left out too. Machines differ, so like runs' times can differ severalfold. K-points are counted before symmetry."], "notes_on_several_methods": [{"methods": ["LDA", "AM05", "BLYP", "PBE"], "note": "The ground state's runs didn't search the filling of the open d or f shell, so a state of lower energy, perhaps with a gap, may have been missed."}], "caution": "Some of these results are doubtful; see the notes after them.", "calculated": {"the local density approximation": [{"method": "LDA", "program": "our DFT code", "values": {"volume": 18.61}, "magnetic_order": "antiferromagnetic", "vCPU_hours": 32, "longest_run": "Our DFT code, LDA single point (32 atoms, 64 k-points, spin-polarised, light settings): 24 min on 16 vCPUs (AMD EPYC)"}], "GGAs": [{"method": "AM05", "program": "VASP 6.6.1", "values": {"volume": 20.05}, "magnetic_order": "antiferromagnetic"}, {"method": "BLYP", "program": "our DFT code", "values": {"volume": 23.58}, "magnetic_order": "antiferromagnetic, undecided", "vCPU_hours": 6.3, "longest_run": "Our DFT code, BLYP single point with band energies (16 atoms, 216 k-points, bands at 107 k-points, spin-polarised): 4.5 min on 16 vCPUs (Intel Xeon)"}, {"method": "PBE", "program": "VASP 6.6.1", "values": {"volume": 21.48}, "magnetic_order": "antiferromagnetic"}, {"method": "PBE", "program": "our DFT code", "values": {"volume": 21.45}, "magnetic_order": "antiferromagnetic", "vCPU_hours": 7.4, "longest_run": "Our DFT code, PBE relaxation (32 atoms, 72 k-points, spin-polarised, 6 steps): 6.9 min on 16 vCPUs (Intel Xeon)"}, {"method": "PBEsol", "program": "our DFT code", "values": {"volume": 19.67}, "magnetic_order": "antiferromagnetic", "vCPU_hours": 4.0, "longest_run": "Our DFT code, PBEsol relaxation (32 atoms, 36 k-points, spin-polarised, 6 steps): 2.3 min on 16 vCPUs (Intel Xeon)"}, {"method": "PBEsol", "program": "VASP 6.6.1", "values": {"volume": 19.71}, "magnetic_order": "antiferromagnetic"}, {"method": "revPBE", "program": "our DFT code", "values": {"volume": 22.56}, "magnetic_order": "antiferromagnetic, undecided", "vCPU_hours": 4.4, "longest_run": "Our DFT code, revPBE single point (32 atoms, 64 k-points, spin-polarised, light settings): 92 s on 16 vCPUs (Intel Xeon)"}, {"method": "RPBE", "program": "our DFT code", "values": {"volume": 22.98}, "magnetic_order": "antiferromagnetic, undecided", "vCPU_hours": 4.6, "longest_run": "Our DFT code, RPBE relaxation (32 atoms, 24 k-points, spin-polarised, 6 steps): 1.7 min on 16 vCPUs (Intel Xeon)"}], "GGAs with dispersion forces": [{"method": "BEEF-vdW", "program": "VASP 6.6.1", "values": {"volume": 22.28}, "magnetic_order": "antiferromagnetic, undecided"}, {"method": "optB86b-vdW", "program": "VASP 6.6.1", "values": {"volume": 20.34}, "magnetic_order": "antiferromagnetic"}, {"method": "optB88-vdW", "program": "VASP 6.6.1", "values": {"volume": 20.9}, "magnetic_order": "antiferromagnetic"}, {"method": "PBE+D3", "program": "our DFT code", "caution": "Some of these results are doubtful; see the notes after them.", "values": {"volume": 19.7}, "magnetic_order": "antiferromagnetic", "vCPU_hours": 6.2, "longest_run": "Our DFT code, PBE+D3 relaxation (32 atoms, 72 k-points, spin-polarised, 9 steps): 4.7 min on 16 vCPUs (Intel Xeon)"}, {"method": "rev-vdW-DF2", "program": "VASP 6.6.1", "values": {"volume": 20.43}, "magnetic_order": "antiferromagnetic"}, {"method": "revPBE+D3", "program": "our DFT code", "caution": "Some of these results are doubtful; see the notes after them.", "values": {"volume": 19.08}, "magnetic_order": "antiferromagnetic", "vCPU_hours": 7.2, "longest_run": "Our DFT code, revPBE+D3 relaxation (16 atoms, 294 k-points, spin-polarised, 5 steps): 3.5 min on 16 vCPUs (AMD EPYC)"}, {"method": "rVV10", "program": "VASP 6.6.1", "values": {"volume": 21.21}, "magnetic_order": "antiferromagnetic"}, {"method": "vdW-DF-cx", "program": "VASP 6.6.1", "values": {"volume": 19.87}, "magnetic_order": "antiferromagnetic"}, {"method": "vdW-DF2", "program": "VASP 6.6.1", "values": {"volume": 23.62}, "magnetic_order": "antiferromagnetic"}, {"method": "vdW-DF3-opt2", "program": "VASP 6.6.1", "values": {"volume": 20.19}, "magnetic_order": "antiferromagnetic"}], "meta-GGAs": [{"method": "LAK", "program": "VASP 6.6.1", "values": {"volume": 22.98}, "magnetic_order": "antiferromagnetic"}, {"method": "MS2", "program": "VASP 6.6.1", "values": {"volume": 20.7}, "magnetic_order": "antiferromagnetic, undecided"}, {"method": "OFR2", "program": "VASP 6.6.1", "values": {"volume": 19.73}, "magnetic_order": "antiferromagnetic"}, {"method": "revTPSS", "program": "VASP 6.6.1", "values": {"volume": 20.17}, "magnetic_order": "antiferromagnetic, undecided"}, {"method": "r²SCAN", "program": "our DFT code", "values": {"volume": 21.46}, "magnetic_order": "antiferromagnetic", "vCPU_hours": 6.2, "longest_run": "Our DFT code, r²SCAN relaxation (32 atoms, 32 k-points, spin-polarised, 6 steps): 4.0 min on 16 vCPUs (Intel Xeon)"}, {"method": "r²SCAN", "program": "VASP 6.6.1", "values": {"volume": 21.41}, "magnetic_order": "antiferromagnetic"}, {"method": "r²SCAN", "program": "ABINIT 10.8.3", "values": {"volume": 21.47}, "magnetic_order": "antiferromagnetic"}, {"method": "r²SCAN+D3", "program": "our DFT code", "caution": "Some of these results are doubtful; see the notes after them.", "values": {"volume": 20.74}, "magnetic_order": "antiferromagnetic", "vCPU_hours": 6.3, "longest_run": "Our DFT code, r²SCAN+D3 relaxation (32 atoms, 32 k-points, spin-polarised, 6 steps): 2.5 min on 16 vCPUs (Intel Xeon)"}, {"method": "r²SCAN+D4", "program": "our DFT code", "values": {"volume": 20.94}, "magnetic_order": "antiferromagnetic", "vCPU_hours": 7.5, "longest_run": "Our DFT code, r²SCAN+D4 relaxation (16 atoms, 128 k-points, spin-polarised, 15 steps): 4.3 min on 16 vCPUs (Intel Xeon)"}, {"method": "r²SCAN+rVV10", "program": "our DFT code", "values": {"volume": 20.83}, "magnetic_order": "antiferromagnetic", "vCPU_hours": 6.6, "longest_run": "Our DFT code, r²SCAN+rVV10 relaxation (32 atoms, 64 k-points, spin-polarised, 2 steps): 3.6 min on 16 vCPUs (Intel Xeon)"}], "functionals with a Hubbard U": [{"method": "PBE+U", "program": "our DFT code", "values": {"volume": 23.26}, "magnetic_order": "ferrimagnetic", "vCPU_hours": 19, "longest_run": "Our DFT code, PBE+U relaxation (32 atoms, 36 k-points, spin-polarised, 14 steps): 15 min on 16 vCPUs (Intel Xeon)"}], "hybrid functionals": [{"method": "B3LYP", "program": "our DFT code", "values": {"volume": 24.35}, "magnetic_order": "antiferromagnetic", "vCPU_hours": 46, "longest_run": "Our DFT code, B3LYP relaxation (16 atoms, 16 k-points, spin-polarised, 9 steps): 35 min on 16 vCPUs (Intel Xeon)"}, {"method": "HSE06", "program": "our DFT code", "values": {"volume": 22.89}, "magnetic_order": "antiferromagnetic", "vCPU_hours": 50, "longest_run": "Our DFT code, HSE06 relaxation (16 atoms, 8 k-points, spin-polarised, 4 steps): 24 min on 16 vCPUs (Intel Xeon)"}, {"method": "HSE06+D3", "program": "our DFT code", "caution": "Some of these results are doubtful; see the notes after them.", "values": {"volume": 20.82}, "magnetic_order": "antiferromagnetic", "vCPU_hours": 38, "longest_run": "Our DFT code, HSE06+D3 relaxation (16 atoms, 16 k-points, spin-polarised, 5 steps): 20 min on 16 vCPUs (AMD EPYC)"}, {"method": "HSEsol", "program": "our DFT code", "values": {"volume": 21.55}, "magnetic_order": "antiferromagnetic", "vCPU_hours": 73, "longest_run": "Our DFT code, HSEsol relaxation (32 atoms, 8 k-points, spin-polarised, 6 steps): 31 min on 32 vCPUs (Intel Xeon)"}, {"method": "PBE0", "program": "our DFT code", "values": {"volume": 22.81}, "magnetic_order": "antiferromagnetic", "vCPU_hours": 41, "longest_run": "Our DFT code, PBE0 relaxation (16 atoms, 16 k-points, spin-polarised, 6 steps): 41 min on 16 vCPUs (AMD EPYC)"}, {"method": "r²SCAN0", "program": "our DFT code", "values": {"volume": 22.67}, "magnetic_order": "antiferromagnetic", "vCPU_hours": 45, "longest_run": "Our DFT code, r²SCAN0 relaxation (16 atoms, 16 k-points, spin-polarised, 6 steps): 37 min on 16 vCPUs (AMD EPYC)"}, {"method": "r²SCANh", "program": "our DFT code", "values": {"volume": 22.03}, "magnetic_order": "antiferromagnetic", "vCPU_hours": 36, "longest_run": "Our DFT code, r²SCANh relaxation (16 atoms, 16 k-points, spin-polarised, 6 steps): 30 min on 16 vCPUs (Intel Xeon)"}]}, "without_a_value": [{"methods": ["SCAN in VASP"], "why": "Our set-up doesn't run it."}, {"methods": ["r²SCAN-L in VASP"], "why": "It gave no result. It was stopped before it finished."}], "notes_on_the_results": {"notes": ["The starting structure is a guess, made by exchanging Cu and Fe in an entry of the Crystallography Open Database, with 16 atoms in the primitive cell."], "notes_on_several_methods": [{"methods": "all", "note": "Its relaxed structure has 8 atoms in the primitive cell, where the starting one has 16."}, {"methods": ["PBE+D3", "revPBE+D3", "r²SCAN+D3", "HSE06+D3"], "note": "D3's coefficients change steeply with this crystal's size, which may have given it a false cell, energy, modulus or magnetic order."}]}}